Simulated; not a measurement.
{"formula": "AgZrO(PO4)", "space_group": "C2/c", "property": "effective masses", "method": {"name": "r²SCAN without spin–orbit coupling or phonons, as the bare bands' conductivity masses, averaged over each edge's carriers at 300 K", "program": "The DFT code and BoltzTraP2 26.3.1", "known_error": "We have no test on bands as narrow as its holes', whose masses depend strongly on the functional, and whose real carriers often hop as small polarons, while in our tests the electrons' masses of 12 semiconductors were 8% off HSE06's."}, "notes": ["A carrier's mass is the harmonic mean over directions.", "The distance to the next band is the least at one k-point, among the states within 0.1 eV of the edge.", "The remaining notes are on the crystal's structure and ground state.", "r²SCAN puts Cu's and Ag's filled d levels too high, so such a compound's gap is typically 0.8 to 1.5 eV too narrow, and can close."], "values": {"electron_mass_mₑ": 0.57, "electron_masses_by_direction_mₑ": {"along b": 0.45, "at 3° from a": 0.63, "at 3° from the normal to the ab plane": 0.68}, "electron_density_of_states_mass_mₑ": 0.57, "effective_density_of_conduction_states_at_300_K_per_cm3": 1.1e+19, "conduction_bottom_at": "Γ", "distance_to_the_next_conduction_band_eV": 0.32, "hole_mass_mₑ": 11, "hole_masses_by_direction_mₑ": {"at 3° from [101]": 7.1, "at 7° from [10−1]": 11, "along b": 25}, "hole_density_of_states_mass_mₑ": 13, "effective_density_of_valence_states_at_300_K_per_cm3": 1.1e+21, "valence_top_at": "Γ", "distance_to_the_next_valence_band_eV": 0.0}, "structure": {"cell": {"a": 7.148, "b": 8.741, "c": 7.641, "beta": 116.9}, "sites": [["Ag", "4e", 0, 0.3264, 0.25], ["Zr", "4a", 0, 0, 0], ["P", "4e", 0, 0.6748, 0.25], ["O", "4e", 0, 0.0749, 0.25], ["O", "8f", 0.0736, 0.224, 0.6281], ["O", "8f", 0.1792, 0.4317, 0.8863]], "relaxed_in": "r²SCAN", "starting_structure": "a calculated one from the Alexandria database"}, "ground_state": {"method": "r²SCAN", "program": "dft", "energy_above_hull_meV_per_atom": 39, "magnetic_order": "none"}, "run_times": {"this_property": ["r²SCAN single point with band energies, 5 runs (16 atoms, 45 k-points): from 7 s (bands at 88 k-points) to 18 s (bands at 284 k-points) on 16 vCPUs (AMD EPYC), summing to 69 s.", "BoltzTraP2, band interpolation and Boltzmann transport (16 atoms, 7 bands, 616 irreducible k-points): 8 s on 4 vCPUs (Intel Xeon).", "Together these used 19 vCPU-minutes."]}}